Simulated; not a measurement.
{"formula": "KGdF4", "space_group": "Pnma", "property": "magnetic ground state among collinear orders", "method": {"name": "r²SCAN", "program": "dft", "known_error": "On compounds whose moments are Gd's in our tests, it told rightly whether a magnet has a net moment or is an antiferromagnet in 74 of 88, and gave a net moment to 14 of the 68 antiferromagnets. Its competing phases and elements may have used any of our builds. Put on one zero, their energies agreed within 0.13 meV per atom in nine of ten, but about one magnetic run in fifty ended in another state."}, "notes": ["The moments are spins alone, and a site's is that within a sphere whose radius is about 0.4 of its atom's shortest bond.", "The gap of a halide in r²SCAN is typically 25 to 35% too narrow, by our tests."], "caution": "Some of these results are doubtful; see the notes after them.", "structure": {"cell": {"a": 6.139, "b": 3.647, "c": 15.397}, "sites": [["K", "4c", 0.2234, 0.25, 0.2019], ["Gd", "4c", 0.2512, 0.25, 0.9402], ["F", "4c", 0.0042, 0.25, 0.0578], ["F", "4c", 0.092, 0.25, 0.8091], ["F", "4c", 0.1057, 0.25, 0.3673], ["F", "4c", 0.1353, 0.25, 0.5371]], "relaxed_in": "r²SCAN", "starting_structure": "a calculated one from the Materials Project"}, "values": {"magnetic_order": "ferromagnetic", "kind_of_order_is_decided_in_this_method": false, "net_moment_μB_per_formula_unit": 7.0, "magnetisation_T": 0.95, "site_moments_μB": {"Gd": 6.86}}, "ground_state": {"method": "r²SCAN", "program": "dft", "energy_above_hull_meV_per_atom": 0}, "notes_on_the_results": {"notes": ["The lowest orders that were compared lie within 1 meV per magnetic atom of each other, so in this method the crystal would order only below about 10 K, if at all, unless other pairs of spins couple more strongly.", "The magnetic order is undecided, since the lowest states are too close to rank with confidence. One of them has opposed spins and no net moment, and the values are for another.", "This is the lowest state found from 11 collinear starts. With the full k-points, and relaxed only where that promised a gain, the best other state, in which the share of Gd–Gd pairs that are opposed is none at 3.65 Å, none at 4.01 Å and all at 6.61 Å, lies within 0.1 meV per Gd of it."]}}